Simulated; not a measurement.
{"formula": "TiS2", "space_group": "P-3m1", "property": "point defect", "of": {"defect": "Al on Ti's site"}, "method": {"name": "HSE06 supercell at one k-point, with the atoms held where r²SCAN+rVV10 left them after a search in PBEsol, and corrected for its size", "program": "VASP 6.6.1, with our DFT code for the band gap and the permittivities, and pydefect 0.10.1 for the correction", "known_error": "Only two deep acceptors' levels were checked, which were 0.06 and 0.13 eV deeper than measured."}, "notes": ["Charges from +1 to −1 were calculated, in a supercell of 54 atoms whose images lie 10.2 Å apart. There, at one mean-value k-point, away from Γ, VASP relaxed seven defect structures with PBEsol, and then, with r²SCAN+rVV10, the best at each charge that the defect held. A relaxation stops, often at its first step in the second functional, once it is predicted to gain under 4 meV more in the first or 8 meV in the second, and that gain is counted. One that runs out of steps may have up to 50 meV left. The size correction (after Kumagai and Oba) uses a static permittivity of 9 to 163 by axis.", "Only the nearest neighbours are listed, so longer bonds may be left out."], "caution": "Some of these results are doubtful; see the notes after them.", "structure": {"cell": {"a": 3.411, "c": 5.74}, "sites": [["Ti", "1a", 0, 0, 0], ["S", "2d", "1/3", "2/3", 0.2448]], "relaxed_in": "r²SCAN+rVV10", "starting_structure": "a measured one from the Crystallography Open Database"}, "values": {"host_band_gap_eV": 0.62, "stable_charges": [0, -1], "further_charges_may_be_stable": true, "transition_levels": [{"charges": "0/-1", "above_valence_band_eV": null, "below_conduction_band_eV": null}]}, "ground_state": {"method": "r²SCAN+rVV10", "program": "our DFT code", "energy_above_hull_meV_per_atom": 0, "magnetic_order": "none"}, "notes_on_the_results": {"notes": ["VASP then ran HSE06 on two of the defect's structures and on the perfect cell, with the atoms held. Those are the states that were stable in r²SCAN or might become so, and the hybrid hasn't tested any other charge. The valence-band top is the perfect cell's highest level, moved by r²SCAN's step from its k-point to the true top, and the gap of 0.6 eV is HSE06's by our DFT code.", "As the Fermi level rises through the gap, the defect's charge goes from 0 to −1. (0/−1) isn't settled: at a charge of 0, not every starting structure settled in the search for a distortion that traps its hole. It isn't known whether the defect can turn positive.", "Counting from the valence-band top, the study from r²SCAN+rVV10's energies, in the same gap, has (0/−1) not settled.", "At a charge of −1, it has 6 S at 2.40 Å, where Ti had 6 S at 2.42 Å.", "These further numbers aren't settled. By HSE06's own states, at 0 and −1, (0/−1) lies 0.25 eV inside the valence band. The energy of so spread a hole depends on the cell. At its one k-point, the perfect crystal's highest filled level lies 0.41 eV below the valence-band top, and the hole gains up to 0.13 eV by exchange with itself.", "The remaining notes are on the crystal's structure and ground state.", "In r²SCAN+rVV10, a gap as narrow as this crystal's is often half the real one, or less."]}, "run_times": {"this_property": ["Our DFT code, r²SCAN single point, 2 runs (3 atoms): 4 s (196 k-points) and 5 s (847 k-points) on 4 vCPUs (AMD EPYC).", "Our DFT code, r²SCAN single point with band energies, 4 runs (3 atoms): from 4 s (450 k-points, bands at 6 k-points) to 6 s (450 k-points, bands at 232 k-points) on 4 vCPUs (AMD EPYC), summing to 20 s.", "Our DFT code, HSE06 single point with band energies (3 atoms, 288 k-points, bands at 3 k-points): 19 s on 16 vCPUs (AMD EPYC).", "Our DFT code, HSE06 single point (3 atoms, 288 k-points): 8 s on 16 vCPUs (AMD EPYC).", "Our DFT code, r²SCAN DFPT Γ-point phonons, permittivity and Born charges with their ground state (3 atoms, 847 k-points, 1,372-point k-mesh for the density and further k-points of its own for the field's response): 27 s on 16 vCPUs (AMD EPYC).", "pydefect, finite-size charge corrections, 7 runs: 3 to 4 s each on 4 vCPUs (AMD EPYC), summing to 25 s.", "Its runs, timed or not, include those on the perfect crystal, and the semilocal search for the defect's structures."]}}